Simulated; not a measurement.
{"formula": "BaAu", "space_group": "Pnma", "property": "electron–phonon coupling and superconductivity", "method": {"name": "Harmonic phonons and their coupling to the electrons by linear response in PBEsol, with spin–orbit coupling, and then the isotropic Eliashberg equations, with an assumed μ* of 0.13, the conventional value (arXiv:cond-mat/9604124), which we take at the phonons' root mean square energy", "program": "dft", "known_error": "In our tests on 11 heavy superconductors it gave 0.4 to 3.4 times the measured transition temperatures, and typically 0.8 times."}, "notes": ["The mesh of phonons stands for a supercell 13 Å wide. The electrons' smearing of 0.4 eV, with which the phonons were calculated, can hide a weak charge-density wave. For the sums over the Fermi surface, the phonons and their coupling were interpolated onto a much denser mesh.", "A transition temperature of zero means that none was found down to 0.1 K.", "It's in PBEsol since we don't run r²SCAN's linear response with spin–orbit coupling."], "caution": "Some of these results are doubtful; see the notes after them.", "values": {"electron_phonon_coupling_lambda": 0.3, "lambda_by_the_element_that_moves": {"Ba": 0.14, "Au": 0.16}, "three_lowest_branches_share_of_lambda_percent": 20, "most_strongly_coupled_share_of_the_zone_that_gives_half_of_lambda_percent": 44, "superconducting_temperature_K": 0.0, "superconducting_temperature_at_other_mu_star_K": {"0.10": 0, "0.16": 0}, "superconducting_temperature_anisotropic_K": 0.0, "sommerfeld_coefficient_with_phonon_enhancement_mJ_per_K2_per_mol_of_formula_units": 3.7, "states_of_both_spins_at_fermi_level_per_eV_per_atom": 0.6, "plasma_energy_eV": 2.4, "root_mean_square_fermi_speed_1e6_m_per_s": 0.35, "coupling_weighted_logarithmic_mean_phonon_energy_meV": 6.8, "coupling_weighted_root_mean_square_phonon_energy_meV": 7.9, "lambda_times_mean_square_phonon_energy_meV2": 19, "phonon_energy_below_which_half_of_lambda_lies_meV": 6.9, "highest_phonon_energy_meV": 13}, "structure": {"cell": {"a": 8.364, "b": 5.002, "c": 6.403}, "sites": [["Ba", "4c", 0.1857, 0.25, 0.14], ["Au", "4c", 0.0381, 0.25, 0.6378]], "relaxed_in": "r²SCAN", "starting_structure": "a measured one from the Crystallography Open Database"}, "ground_state": {"method": "r²SCAN", "program": "dft", "energy_above_hull_meV_per_atom": 0, "magnetic_order": "none"}, "notes_on_the_results": {"notes": ["The values aren't for the structure given, but for the one to which it relaxes again in PBEsol without spin–orbit coupling, where its volume is 5.1% smaller.", "With an eighth of the points on the mesh for the Fermi surface, λ comes out within 1%. The full mesh's density of states is within 3% of the converged one. The phonons' own mesh wasn't refined. At q = (0.5, 0, 0), q = (0.5, 0, 0.5), q = (0.5, 0.5, 0) and q = (0.5, 0.5, 0.5) in the reciprocal axes of the cell that is given, where a distortion would double the primitive cell, the phonons are merely interpolated, so an instability there could be missed."]}, "run_times": {"this_property": ["PBEsol single point, 2 runs (8 atoms): 6 s (36 k-points) and 21 s (320 k-points) on 4 vCPUs (Intel Xeon).", "PBEsol relaxation (8 atoms, 160 k-points, 5 steps): 14 s on 4 vCPUs (Intel Xeon).", "PBEsol+SOC DFPT electron–phonon coupling with its ground state, Boltzmann resistivity and Eliashberg equations (8 atoms, 216 k-points, 8-point q-mesh, 4,096-point fine k- and q-mesh): 4.2 h on 60 vCPUs (Intel Xeon).", "Together these used 255 vCPU-hours."]}}